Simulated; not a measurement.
{"formula": "La2NiO3F2", "space_group": "Cccm", "property": "magnetic ground state among collinear orders", "method": {"name": "r²SCAN+U (U = 2.4 eV on Ni)", "program": "dft", "known_error": "On oxides and halides with a U in our tests, it told rightly whether a magnet has a net moment or is an antiferromagnet in 158 of 184, missed measured ordered moments by 0.3 μB on average, and gave an order to 10 of 11 that really have none. Its competing phases and elements may have used one too. Put on one zero, their energies agreed within 0.13 meV per atom in nine of ten, but about one magnetic run in fifty ended in another state."}, "notes": ["The moments are spins alone, and a site's is that within a sphere whose radius is about 0.4 of its atom's shortest bond.", "In our tests on oxides of divalent Mn or Ni, the gap in r²SCAN with a U was mostly too narrow, by up to 1.8 eV."], "caution": "Some of these results are doubtful; see the notes after them.", "values": {"magnetic_order": "antiferromagnetic", "kind_of_order_is_decided_in_this_method": true, "net_moment_μB_per_formula_unit": 0.0, "site_moments_μB": {"Ni": [1.67, -1.67]}, "list_of_orders": [{"order": "spins opposed in all of the Ni–Ni pairs at 4.05 Å, none at 5.81 Å, none at 7.10 Å and all at 7.13 Å", "energy_meV_per_magnetic_atom": -79}, {"order": "the ground state's order (spins opposed in all of the Ni–Ni pairs at 4.05 Å, none at 5.81 Å, all at 7.10 Å and none at 7.13 Å)", "energy_meV_per_magnetic_atom": -78}, {"order": "spins opposed in half of the Ni–Ni pairs at 4.05 Å, none at 5.81 Å, half at 7.10 Å and all at 7.13 Å", "energy_meV_per_magnetic_atom": -43}, {"order": "spins opposed in half of the Ni–Ni pairs at 4.05 Å, all at 5.81 Å, half at 7.10 Å and half at 7.13 Å", "energy_meV_per_magnetic_atom": -43}, {"order": "parallel spins", "energy_meV_per_magnetic_atom": 0}]}, "structure": {"cell": {"a": 5.802, "b": 12.98, "c": 5.65}, "sites": [["La", "8l", 0.2153, 0.8912, 0], ["Ni", "4e", 0.25, 0.25, 0], ["O", "4a", 0, 0, 0.25], ["O", "8h", 0, 0.2265, 0.25], ["F", "8l", 0.1381, 0.4094, 0]], "relaxed_in": "r²SCAN+U (U = 2.4 eV on Ni)", "starting_structure": "a calculated one from the Open Quantum Materials Database"}, "ground_state": {"method": "r²SCAN+U", "program": "dft", "energy_above_hull_meV_per_atom": 108}, "notes_on_the_results": {"notes": ["By their coarse meshes of k-points, the list's energies can be several meV off.", "Spins are opposed in all of the Ni–Ni pairs at 4.05 Å and in none at 5.65 Å. The spins form alternating (001) layers, 2.8 Å apart. The pairs that O bridges at over 140° are Ni–O–Ni at 4.05 Å (163°), all opposed.", "This is the lowest state found from ten collinear starts. The list's distances and energies, per Ni, are from rougher runs with fewer k-points, on the structure relaxed from parallel spins. With the two compared states relaxed and with the full k-points, this state lies 81 meV per Ni below parallel spins. The order that is lowest in the list has no final run to set against this one, so the pattern of the opposed spins is in doubt. The list leaves out further states, from −43 up."]}}